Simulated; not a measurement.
{"property": "core-level binding energies and their shifts (XPS)", "surface": "bare cubic TaN(100), distorted", "species": "SiH3Cl (chlorosilane), after a reaction on the surface. It is split into SiH2 (bonded to the surface's N and Ta), H (bonded to the surface's Ta) and Cl (bonded to the surface's Ta). Within the adsorbate 1 Si–H and 1 Si–Cl bonds opened.", "series": ["Core levels of the products of the adsorption of the chlorosilanes on bare cubic TaN(100), distorted, changing the number of Cl"], "slab": "The slab was cut from the bulk crystal, with 3 atomic layers. The lowest is held at the bulk's places. The best arrangements from annealing with the learned potential PET-MAD-S were at most 0.01 eV lower in DFT. Here its cell has 48 Ta, 48 N, Si, 3 H and Cl in all, on 1.54 nm², which makes 0.65 of the added species per nm². Real cubic TaN has vacancies. This perfect, thin slab distorts, which lifts one top N in four and lowers the energy by about 0.17 eV for each top Ta. That pattern is this cell's, not a measured one, and an adsorbate can change it. The clean face is metastable, as a rearranged form of a slab of 64 atoms lies about 0.9 eV lower in r²SCAN+rVV10.", "definition": "A binding energy is the energy that takes one electron out of that atom's core shell, with the other electrons relaxed and the nuclei held, as in the main line of an X-ray photoelectron spectrum (XPS). It counts from the Fermi level. For a shift from a gas, the clean face's work function is added. A shift is this line less the other, so that a positive one is a higher binding energy. Its initial-state part is the change in the depth of the shell's Kohn–Sham level without a hole, and its final-state part is the rest, which is negative where the hole is better screened. Satellites, multiplets and vibrations are left out.", "method": "Plane-wave PAW DFT in VASP 6.6.1, in r²SCAN, RPBE and PBEsol, all on that one structure, with a cutoff of 450 eV, real-space projectors, Gaussian smearing of 0.15 eV, a Γ-centred 3×3 mesh, and the Coulomb kernel cut off across the vacuum. The PAW files are Ta_pv, N_GW, Si_GW, H and Cl_GW. Each energy is the difference of two self-consistent total energies, with and without the hole (ΔSCF). The hole is spherical and has no spin, and the rest of the core is frozen. The runs have no spin. The electron goes to the Fermi level. Our own classical correction, for a charge and its mirror image with the calculated dipole, takes out the repulsion of the hole's periodic images. Charges are Bader's, from critic2, and count the hole's own. They're only a rough guide to a shift, since a hole makes its atom's basin swell, and the border between two atoms of one element moves easily. So a species' gain of Bader electrons overstates what the hole draws from the slab, most of all where its atom is bonded to the surface. A bond here is a distance within about 0.4 Å of the sum of two covalent radii. For H that is 0.3 Å, so a line's fragment may be named without an H that bridges to the surface.", "scale": "The calculation gives only differences, so each functional is made to match one measured line of each element, which no shift depends on: Si 2p3/2 at 107.1 eV in SiH4 gas (our estimate from the 107.3 eV that Ozaki et al., 2016 give for Si 2p, which we take for the doublet's centre); Cl 2p3/2 at 207.39 eV in HCl gas (as given by Beach, 1985); Ta 4f7/2 at 21.6 eV from the Fermi level in tantalum (as given by the X-Ray Data Booklet); N 1s at 405.52 eV in NH3 gas (as given by Jana and Herbert, 2023).", "known_errors": "Our lab check was on faces of metals, clean and with atoms or small molecules. r²SCAN missed 19 measured shifts of the substrate's own top atoms by 0.07 eV on average, or 20% of their mean size (RPBE by 0.06 eV and PBEsol by 0.06 eV), and by 0.1 at most, and had the right sign in 15 of the 15 of 0.2 eV or more. It missed 34 binding energies by 0.20 eV on average, or 0.05% (RPBE by 0.26 eV and PBEsol by 0.27 eV), and by 0.7 at most. In a change of those from one species or surface to another it missed by 0.29 eV, or 23% of the changes' mean size. That met our own marks. It had no case like this one, with such a species on this sort of substrate, so these values' errors may be larger. The scale of Ta is set in a metallic crystal, and carries over to other materials less well. On such scales r²SCAN's binding energies of gases were off from measurements by -0.1 to +0.1 eV for Sn, -1.2 to -0.3 eV for Ti, -1.1 to -0.3 eV for Cr, +0.3 to +0.4 eV for Fe and +0.2 to +0.9 eV for Co (at most 0.3%), and no other element was tested. A distance between such a line and another element's has that error too, and shifts between like compounds should be surer. On the molecules by which we chose the PAW files, r²SCAN's shifts differed on average from those of all-electron PySCF, whose whole core relaxes, by 0.18 eV for Si (7%; 6 molecules; 0.11 eV in the final-state part alone), 0.09 eV for Cl (3%; 7 molecules; 0.03 eV in the final-state part alone), 0.19 eV for Ta (6%; 3 molecules; 0.07 eV in the final-state part alone) and 0.04 eV for N (1%; 8 molecules; 0.02 eV in the final-state part alone). In tests on Al, Cu or Ru, a line moved by 0.02 eV on average and 0.07 at most with the holes twice as far apart, at the same coverage (6 holes, in PBEsol); by 0.01 eV on average and 0.02 at most with a finer k-mesh (6 holes, in PBEsol); by 0.04 eV on average and 0.14 at most with a cutoff of 600 eV and exact projectors (6 holes, in r²SCAN). At the top of a tall species the holes' distance moved one by 0.11 eV. No thicker slab of a metal was tested. No shift of a surface species from a free molecule was checked against measurements, and such a one also has the error of the face's vacuum level. The lines are for this coverage, and include the field of the species in the other cells. In three PBEsol tests outside metals, a quarter of the coverage moved a line by 0.14 to 0.37 eV, or 14 to 27% of the species' change to the vacuum level. A line also depends on its structure: bonds 0.02 Å shorter moved one molecule's Hf 4f by 0.22 eV.", "substrate": {"about": "Its own lines are of a hole in a supercell of 128 atoms of the bulk crystal, at the slab's calculated lattice. The scales' crystals have lattices of their own, so even a pure metal's line can differ a little from the one that sets its scale.", "doubt": "Ta's levels in the clean slab's middle lie 0.8 eV higher than the bulk's, from the Fermi level in r²SCAN. So the slab is probably too thin, or too distorted, and its lines and shifts may be off by as much.", "binding_energy_eV": {"Ta 4f7/2": {"r²SCAN": 24.02, "RPBE": 23.92, "PBEsol": 23.89}, "N 1s": {"r²SCAN": 398.42, "RPBE": 398.45, "PBEsol": 398.64}}, "clean_face's_work_function_eV": {"r²SCAN": 3.28, "RPBE": 3.18, "PBEsol": 3.49}, "work_function_with_the_species_in_r²SCAN_eV": 4.02}, "lines": [{"line": "Si 2p3/2", "atom": "Si1", "which_is": "Si in SiH2, bonded to 2 H, and to N of the surface", "atoms_like_it_with_itself": 1, "bond_lengths_ang": {"H": [1.69, 1.7], "surface N": [1.79]}, "height_over_the_clean_face's_outermost_heavy_atom_ang": 1.9, "binding_energy_eV": {"r²SCAN": 100.54, "RPBE": 100.53, "PBEsol": 100.58}, "shifts": [{"from": "free SiH3Cl's Si bonded to 3 H and Cl", "eV": {"r²SCAN": -4.23, "RPBE": -4.25, "PBEsol": -3.93}, "initial-state_part_in_r²SCAN_eV": -1.19, "final-state_part_in_r²SCAN_eV": -3.04}], "in_r²SCAN": {"bader_charge_without_and_with_the_hole_e": [1.49, 1.13], "species'_gain_of_bader_electrons_with_the_hole": 0.86, "correction_for_the_hole's_images_already_included_eV": -0.01}}, {"line": "Cl 2p3/2", "atom": "Cl2", "which_is": "Cl, bonded to Ta of the surface", "atoms_like_it_with_itself": 1, "bond_lengths_ang": {"surface Ta": [2.42]}, "height_over_the_clean_face's_outermost_heavy_atom_ang": 1.9, "binding_energy_eV": {"r²SCAN": 198.41, "RPBE": 198.43, "PBEsol": 198.42}, "shifts": [{"from": "free SiH3Cl's Cl bonded to Si", "eV": {"r²SCAN": -4.57, "RPBE": -4.61, "PBEsol": -4.37}, "initial-state_part_in_r²SCAN_eV": -1.72, "final-state_part_in_r²SCAN_eV": -2.85}], "in_r²SCAN": {"bader_charge_without_and_with_the_hole_e": [-0.66, -0.01], "species'_gain_of_bader_electrons_with_the_hole": 0.42, "correction_for_the_hole's_images_already_included_eV": -0.02}}, {"line": "Ta 4f7/2", "atom": "Ta3", "which_is": "surface Ta bonded to 5 N, and to Cl of the species", "atoms_like_it_with_itself": 1, "bond_lengths_ang": {"N": [2.22, 2.24, 2.25, 2.3, 2.33], "species Cl": [2.42]}, "height_over_the_clean_face's_outermost_heavy_atom_ang": -0.5, "binding_energy_eV": {"r²SCAN": 24.03, "RPBE": 23.86, "PBEsol": 23.81}, "shifts": [{"from": "the substrate's own line", "eV": {"r²SCAN": 0.0, "RPBE": -0.06, "PBEsol": -0.08}, "initial-state_part_in_r²SCAN_eV": -0.14, "final-state_part_in_r²SCAN_eV": 0.14}], "in_r²SCAN": {"bader_charge_without_and_with_the_hole_e": [1.89, 1.37], "correction_for_the_hole's_images_already_included_eV": 0.0}}, {"line": "N 1s", "atom": "N4", "which_is": "surface N bonded to 4 Ta, and to Si of the species", "atoms_like_it_with_itself": 1, "bond_lengths_ang": {"Ta": [2.21, 2.22, 2.23, 2.23], "species Si": [1.79]}, "height_over_the_clean_face's_outermost_heavy_atom_ang": 0.3, "binding_energy_eV": {"r²SCAN": 397.82, "RPBE": 397.86, "PBEsol": 398.03}, "shifts": [{"from": "the substrate's own line", "eV": {"r²SCAN": -0.61, "RPBE": -0.59, "PBEsol": -0.6}, "initial-state_part_in_r²SCAN_eV": -0.85, "final-state_part_in_r²SCAN_eV": 0.24}], "in_r²SCAN": {"bader_charge_without_and_with_the_hole_e": [-1.83, -1.52], "correction_for_the_hole's_images_already_included_eV": 0.0}}, {"line": "Ta 4f7/2", "atom": "Ta5", "which_is": "surface Ta bonded to H and 5 N", "atoms_like_it_with_itself": 3, "bond_lengths_ang": {"H": [1.96], "N": [2.21, 2.23, 2.24, 2.3, 2.35]}, "height_over_the_clean_face's_outermost_heavy_atom_ang": -0.6, "binding_energy_eV": {"r²SCAN": 23.76, "RPBE": 23.6, "PBEsol": 23.55}, "shifts": [{"from": "the substrate's own line", "eV": {"r²SCAN": -0.27, "RPBE": -0.32, "PBEsol": -0.34}, "initial-state_part_in_r²SCAN_eV": -0.43, "final-state_part_in_r²SCAN_eV": 0.16}], "in_r²SCAN": {"bader_charge_without_and_with_the_hole_e": [1.73, 1.21], "range_of_the_like_atoms'_initial-state_shifts_from_this_one_eV": [-0.11, 0.06], "correction_for_the_hole's_images_already_included_eV": 0.0}}], "agreement_of_the_functionals": {"shifts_whose_sign_they_agree_on": 4, "shifts_whose_sign_they_disagree_on": 0, "other_shifts_within_0.1_eV_of_zero_in_one_or_more": 1, "their_mean_span": "0.15 eV, or 8% of the shifts' mean size"}, "clean_face's_top_atoms'_binding_energies_in_r²SCAN_eV": ["N bonded to 5 Ta, 0.0 Å deep: 397.65", "Ta bonded to 5 N, 0.7 Å deep: 23.85", "N bonded to 5 Ta, 0.6 Å deep: 397.33"], "structure": {"about": "In Å, with z along the outward normal. The atoms with lines are numbered, and the rest of the species and the slab's nearest atoms follow.", "cell_ang": [[12.409, 0.0, 0.0], [0.0, 12.409, 0.0], [0.0, 0.0, 17.0]], "atoms": ["Si1 0.00 0.00 0.00", "Cl2 2.48 -1.86 -0.06", "Ta3 2.15 -1.50 -2.42", "N4 0.71 -0.01 -1.64", "Ta5 -0.77 -1.45 -2.47", "H -1.02 1.23 -0.56", "H -1.02 -1.25 -0.53", "Ta -0.76 1.41 -2.49", "N 0.64 -3.15 -2.38", "Ta 2.18 1.47 -2.42", "N -2.48 -0.01 -2.52", "N 3.84 -0.01 -2.49", "N -0.74 -1.70 -4.76", "N 2.27 -1.41 -4.72", "N 3.78 -3.16 -2.56", "N -2.41 -3.13 -2.49", "H 2.30 1.69 -0.65", "Ta 0.65 -0.03 -4.48", "Ta -2.32 -0.15 -4.68", "N -2.43 3.08 -2.51", "Ta 0.87 -3.13 -4.65", "N 0.63 3.10 -2.33", "Ta 3.56 -3.14 -4.69", "Ta -2.48 -2.98 -4.71", "Ta 3.97 -0.02 -4.67", "Ta 2.11 -4.78 -2.61", "Ta 5.45 -1.64 -2.61", "Ta -4.08 -1.68 -2.60", "Ta -0.74 -4.81 -2.61"]}, "run_times": ["the ground state of a slab in VASP, in PBEsol and then RPBE and then r²SCAN (101 atoms): 1,547 s on 16 vCPUs (AMD EPYC).", "a core hole of a slab in VASP, in PBEsol and then RPBE and then r²SCAN, 5 runs (101 atoms): 1,514 to 3,095 s each on 16 vCPUs (AMD EPYC, Intel Xeon)."]}